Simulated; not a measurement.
{"formula": "Zn2InGa9", "space_group": "I4_1/amd", "property": "plasma frequency and Fermi velocity", "method": {"name": "r²SCAN", "program": "The DFT code and BoltzTraP2 26.3.1", "known_error": "In our tests on 28 metals, its plasma frequencies missed the measured ones by 13% in the median and were mostly too high, most of all in the magnets Fe and FeSn, at 1.7 and 2.6 times the measured."}, "notes": ["BoltzTraP2 interpolated the bands from 6210 irreducible k-points. The sums over the Fermi surface are at 300 K, without spin–orbit coupling. The plasma frequency is Drude's, unscreened. All electrons are taken to have one mean free path λ, which isn't calculated. Correlations that make electrons heavier are left out."], "values": {"plasma_frequency_eV": 5.69, "rms_fermi_velocity_1e5_m_per_s": 8.48, "resistivity_times_mean_free_path_1e-16_ohm_m2": 13.9, "lowest_plasma_frequency_eV": 5.5, "highest_plasma_frequency_eV": 6.05, "resistivity_times_mean_free_path_along_best_axis_1e-16_ohm_m2": 12.7, "resistivity_times_mean_free_path_along_worst_axis_1e-16_ohm_m2": 14.5}, "structure": {"origin_choice": 2, "cell": {"a": 10.459, "c": 8.202}, "sites": [["Zn", "8c", 0, 0, 0], ["In", "4b", 0, 0.25, 0.375], ["Ga", "4a", 0, 0.75, 0.125], ["Ga", "32i", 0.123, 0.0526, 0.6576]], "relaxed_in": "r²SCAN", "starting_structure": "a calculated one from the Alexandria database"}, "ground_state": {"method": "r²SCAN", "program": "dft", "energy_above_hull_meV_per_atom": 109, "magnetic_order": "none"}, "notes_on_the_results": {"notes": ["The plasma frequency is 5.50 eV in the ab plane and 6.05 along c, with a root mean square of 5.69. On their own k-mesh, these sums have 0.32 states per eV and atom at the Fermi level.", "The resistivity times λ is 14.5 × 10⁻¹⁶ Ω m² in the ab plane and 12.7 along c, with a harmonic mean of 13.9."]}, "run_times": {"this_property": ["r²SCAN single point with band energies, 18 runs (24 atoms, 96 k-points): from 17 s (bands at 27 k-points) to 5.3 min (bands at 1,242 k-points) on 16 vCPUs, summing to 46 min.", "BoltzTraP2, band interpolation and Boltzmann transport, 6 runs (24 atoms): from 5 s (8 bands, 27 irreducible k-points) to 47 s (9 bands, 2,393 irreducible k-points) on 4 vCPUs (AMD EPYC), summing to 87 s.", "BoltzTraP2, band interpolation and Boltzmann transport (24 atoms, 9 bands, 6,210 irreducible k-points): 2.7 min on 32 vCPUs (AMD EPYC).", "Together these used 14 vCPU-hours."]}}